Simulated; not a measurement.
{"formula": "Pb2ZrTiO6", "space_group": "I4mm", "property": "band gap under pressure", "method": {"name": "r²SCAN, from cells of slightly less and more volume with the shape and atoms relaxed, at 0 K", "program": "dft", "known_error": "In our tests of r²SCAN on nine mostly stiff crystals without moments, the gap's dE/d ln V was on average 1.0 eV from the measured one and its dE/dP 7 meV per GPa, though a soft crystal's error per GPa can be many times that."}, "notes": ["The slopes leave out spin–orbit coupling, which can change them.", "The remaining notes are on the crystal's structure and ground state.", "The gap in r²SCAN is typically 20 to 30% too narrow, by our tests."], "caution": "Some of these results are doubtful; see the notes after them.", "values": {"gap_slope_with_pressure_meV_per_GPa": null, "gap_slope_with_log_volume_eV": null, "least_direct_gap_slope_with_log_volume_eV": 4.18, "hydrostatic_bulk_modulus_GPa": 96.4}, "measured": ["Measured on PbZr0.5Ti0.5O3 (alloy): bulk modulus 76 GPa (ceramic, sample possibly porous)."], "structure": {"cell": {"a": 5.679, "c": 8.428}, "sites": [["Pb", "4b", 0, 0.5, 0], ["Zr", "2a", 0, 0, 0.2235], ["Ti", "2a", 0, 0, 0.7208], ["O", "2a", 0, 0, 0.4527], ["O", "2a", 0, 0, 0.9351], ["O", "8c", 0.2427, 0.2427, 0.6829]], "relaxed_in": "r²SCAN", "starting_structure": "an ordered model of a disordered alloy, made by putting other elements into a structure from the Materials Project or the Crystallography Open Database and relaxing it with the learned potential PET-OMat"}, "ground_state": {"method": "r²SCAN", "program": "dft", "energy_above_hull_meV_per_atom": 31, "band_gap_eV": 2.61, "band_gap_with_spin_orbit_eV": 2.55, "magnetic_order": "none"}, "notes_on_the_results": {"notes": ["With 2% less and more volume (steps of 0.02 in ln V), and the shape and atoms relaxed, the pressure changes by +2.27 and −1.59 GPa, which is a bulk modulus of 96.4 GPa. Each 1% of volume changes a by 0.08% and c by 0.85%.", "The r²SCAN gap changes by −10 meV when squeezed and by +19 meV when stretched. Those make no single slope. The squeezed side alone gives a dE/d ln V of 0.52 eV and the stretched side 0.97, and neither counts as a result.", "The least direct gap changes by −81 meV when squeezed and by +86 meV when stretched, so its dE/d ln V is 4.18 eV and its dE/dP is −43.3 meV per GPa.", "Its elastic constants didn't settle whether the structure is mechanically stable, and these results are for it with its symmetry kept.", "The remaining notes are on the crystal's structure and ground state.", "Another structure of this formula, one from the Materials Project in space group P4mm, lies 10 meV per atom below the crystal."]}, "run_times": {"this_property": ["r²SCAN relaxation in a fixed cell, 7 runs (10 atoms, 7×7×7 k-mesh): from 6 s (2 steps) to 15 s (6 steps) on 16 vCPUs (AMD EPYC), summing to 79 s.", "r²SCAN single point with band energies, 3 runs (10 atoms, 75 k-points, bands at 38 k-points): 9 to 11 s each on 4 vCPUs (AMD EPYC), summing to 30 s.", "Together these used 23 vCPU-minutes."]}}